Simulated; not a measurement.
{"formula": "Rh7Zn5B3", "space_group": "Pmma", "property": "electron–phonon coupling and superconductivity", "method": {"name": "Harmonic phonons and their coupling to the electrons by linear response in PBEsol, without spin–orbit coupling, and then the isotropic Eliashberg equations, with an assumed μ* of 0.13, the conventional value (arXiv:cond-mat/9604124), which we take at the phonons' root mean square energy", "program": "dft", "known_error": "In our tests on 33 superconductors, which were without spin–orbit coupling, it missed the measured transition temperatures by a factor of about two on average, and 19 values of λ that are inferred from experiment by a factor of 1.4."}, "notes": ["The mesh of phonons stands for a supercell 11 Å wide. The electrons' smearing of 0.4 eV, with which the phonons were calculated, can hide a weak charge-density wave. For the sums over the Fermi surface, the phonons and their coupling were interpolated onto a much denser mesh.", "A transition temperature of zero means that none was found down to 0.1 K.", "It's in PBEsol since the DFT code's linear response in r²SCAN, as we've set it up, could have outlasted the time that we give a run."], "caution": "Some of these results are doubtful; see the notes after them.", "structure": {"cell": {"a": 10.998, "b": 2.835, "c": 11.675}, "sites": [["Rh", "2a", 0, 0, 0], ["Rh", "2e", 0.25, 0, 0.0243], ["Rh", "2e", 0.25, 0, 0.6836], ["Rh", "4i", 0.079, 0, 0.2205], ["Rh", "4i", 0.1254, 0, 0.464], ["Zn", "2f", 0.25, 0.5, 0.313], ["Zn", "4j", 0.0482, 0.5, 0.6347], ["Zn", "4j", 0.1295, 0.5, 0.8478], ["B", "2f", 0.25, 0.5, 0.54], ["B", "4j", 0.1177, 0.5, 0.0933]], "relaxed_in": "r²SCAN", "starting_structure": "a calculated one from the Materials Project"}, "values": {"electron_phonon_coupling_lambda": 0.21, "lambda_by_the_element_that_moves": {"Rh": 0.12, "Zn": 0.07, "B": 0.03}, "three_lowest_branches_share_of_lambda_percent": 10, "most_strongly_coupled_share_of_the_zone_that_gives_half_of_lambda_percent": 43, "superconducting_temperature_K": 0.0, "superconducting_temperature_at_other_mu_star_K": {"0.10": 0, "0.16": 0}, "superconducting_temperature_anisotropic_K": 0.0, "sommerfeld_coefficient_with_phonon_enhancement_mJ_per_K2_per_mol_of_formula_units": 13, "states_of_both_spins_at_fermi_level_per_eV_per_atom": 0.3, "plasma_energy_eV": 3.8, "root_mean_square_fermi_speed_1e6_m_per_s": 0.47, "coupling_weighted_logarithmic_mean_phonon_energy_meV": 18, "coupling_weighted_root_mean_square_phonon_energy_meV": 28, "lambda_times_mean_square_phonon_energy_meV2": 160, "phonon_energy_below_which_half_of_lambda_lies_meV": 17, "highest_phonon_energy_meV": 83}, "ground_state": {"method": "r²SCAN", "program": "dft", "energy_above_hull_meV_per_atom": 0, "magnetic_order": "none"}, "notes_on_the_results": {"notes": ["The values aren't for the structure given, but for the one to which it relaxes again in PBEsol, where its volume is 1.4% smaller.", "With an eighth of the points on the mesh for the Fermi surface, λ comes out within 1%. The full mesh's density of states is within 3% of the converged one. The phonons' own mesh wasn't refined. At q = (0, 0, 0.5), q = (0, 0.5, 0.5), q = (0.5, 0, 0), q = (0.5, 0, 0.5), q = (0.5, 0.5, 0) and q = (0.5, 0.5, 0.5) in the reciprocal axes of the cell that is given, where a distortion would double the primitive cell, the phonons are merely interpolated, so an instability there could be missed."]}, "run_times": {"this_property": ["PBEsol single point (30 atoms, 28 k-points): 24 s on 4 vCPUs (Intel Xeon).", "PBEsol single point (30 atoms, 288 k-points): 35 s on 16 vCPUs (Intel Xeon).", "PBEsol relaxation (30 atoms, 126 k-points, 6 steps): 57 s on 16 vCPUs (Intel Xeon).", "PBEsol DFPT electron–phonon coupling with its ground state, Boltzmann resistivity and Eliashberg equations (30 atoms, 108 k-points, 4-point q-mesh, 2,048-point fine k- and q-mesh): 7.6 h on 60 vCPUs (Intel Xeon).", "Together these used 454 vCPU-hours."]}}